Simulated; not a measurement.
{"formula": "C13H15BrF4N2", "space_group": "Cc", "property": "orbital make-up of the electronic states", "method": {"name": "r²SCAN+rVV10, with Löwdin's projections of the states", "program": "our DFT code", "known_error": "In our tests on 61 crystals, our DFT code and VASP agreed within 0.05 eV on a centre and 1 point on a share nine times in ten, but another choice of orbitals often changes a share by 10 to 60% of itself, and typically moves a centre by 0.1 eV, or by 0.3 for an early metal's d and 0.7 for a metal's p."}, "notes": ["Our DFT code projects the states on free atoms' orbitals, made orthogonal by Löwdin's method, and our own script averages over energy, so counts and shares are approximate.", "A shell's centre is the mean energy of the middle 80% of its filled states, over all its element's atoms, and its marks are the means around their 10% and 90% points. Its count includes its share of the bonds, so a formally empty shell has one too.", "Energies are from the valence-band top, and states are counted down to −12 eV. A shell may have gaps between its marks, so its centre is a mean and needn't be a level. Weight in a distant band can pull a mark far out, and the centre too.", "The shares of the highest filled and the lowest empty state are means over any states that are degenerate with them. Those within 0.3 eV can differ, since a flatter band nearby can outweigh that state.", "The rest of the states lies in shells that aren't named, such as most elements' outer s, or in no orbital, as between the atoms.", "These states are calculated without spin–orbit coupling, which would split Br 4p.", "The remaining notes are on the crystal's structure and ground state.", "In a crystal of molecules, the gap in r²SCAN+rVV10 was typically 35 to 45% narrower than by G₀W₀ in our tests."], "caution": "Some of these results are doubtful; see the notes after them.", "values": {"filled_shells": {"C 2p": {"electrons_per_atom": 2.7, "centre_eV": -5.81, "lower_mark_eV": -9.7, "upper_mark_eV": -2.1}, "H 1s": {"electrons_per_atom": 0.7, "centre_eV": -5.75, "lower_mark_eV": -10.2, "upper_mark_eV": -3.1}, "N 2p": {"electrons_per_atom": 3.2, "centre_eV": -5.64, "lower_mark_eV": -11.4, "upper_mark_eV": -0.3}, "Br 4p": {"electrons_per_atom": 5.7, "centre_eV": -0.19, "lower_mark_eV": -0.7, "upper_mark_eV": 0.0}, "F 2p": {"electrons_per_atom": 5.2, "centre_eV": -6.72, "lower_mark_eV": -9.9, "upper_mark_eV": -4.0}}, "shares_within_0.3_eV_of_the_valence_band_top_percent": {"Br 4p": 77, "N 2p": 9, "C 2p": 9, "H 1s": 1, "the rest": 3}, "shares_within_0.3_eV_of_the_conduction_band_bottom_percent": {"C 2p": 85, "F 2p": 3, "N 2p": 2, "H 1s": 2, "the rest": 8}, "shares_of_the_highest_filled_state_percent": {"Br 4p": 71, "N 2p": 13, "C 2p": 11, "H 1s": 1, "the rest": 3}, "shares_of_the_lowest_empty_state_percent": {"C 2p": 83, "F 2p": 3, "H 1s": 3, "N 2p": 2, "the rest": 9}}, "structure": {"cell": {"a": 10.625, "b": 10.4, "c": 12.476, "beta": 111.87}, "sites": [["C", "4a", 0, 0.0195, 0], ["C", "4a", 0.0614, 0.2349, 0.9489], ["C", "4a", 0.16, 0.1932, 0.7967], ["C", "4a", 0.1673, 0.1805, 0.9098], ["C", "4a", 0.2405, 0.4687, 0.3072], ["C", "4a", 0.2474, 0.3917, 0.49], ["C", "4a", 0.2592, 0.1438, 0.7613], ["C", "4a", 0.281, 0.1182, 0.9866], ["C", "4a", 0.3542, 0.293, 0.4877], ["C", "4a", 0.3706, 0.0801, 0.8381], ["C", "4a", 0.3636, 0.3862, 0.3118], ["C", "4a", 0.3802, 0.0683, 0.9512], ["C", "4a", 0.3799, 0.4278, 0.9804], ["H", "4a", 0.0163, 0.3207, 0.8998], ["H", "4a", 0.0516, 0.0461, 0.0905], ["H", "4a", 0.0699, 0.021, 0.4637], ["H", "4a", 0.1051, 0.2592, 0.0404], ["H", "4a", 0.1477, 0.3467, 0.454], ["H", "4a", 0.1475, 0.4134, 0.2664], ["H", "4a", 0.2367, 0.4446, 0.7567], ["H", "4a", 0.2675, 0.4212, 0.5788], ["H", "4a", 0.3069, 0.2118, 0.4317], ["H", "4a", 0.3322, 0.294, 0.2683], ["H", "4a", 0.3835, 0.3902, 0.0633], ["H", "4a", 0.3869, 0.3478, 0.9263], ["H", "4a", 0.4175, 0.2616, 0.5744], ["H", "4a", 0.4299, 0.4384, 0.2779], ["H", "4a", 0.4487, 0.0429, 0.8103], ["N", "4a", 0.2497, 0.493, 0.9229], ["N", "4a", 0.4463, 0.3567, 0.4364], ["Br", "4a", 0.0616, 0.1572, 0.2776], ["F", "4a", 0.0548, 0.2556, 0.7191], ["F", "4a", 0.2449, 0.1588, 0.651], ["F", "4a", 0.297, 0.107, 0.0979], ["F", "4a", 0.4867, 0.0086, 0.0296]], "relaxed_in": "r²SCAN+rVV10", "starting_structure": "a measured one from the Crystallography Open Database"}, "ground_state": {"method": "r²SCAN+rVV10", "program": "our DFT code", "energy_above_hull_meV_per_atom": 299, "magnetic_order": "none"}, "notes_on_the_results": {"notes": ["What a shell has below the lowest energy that is counted, as in the 2s bands of N, O and F, is left out, so its count can be short. That limit may run through a band here, so the marks and centres of H 1s and N 2p may depend on it.", "The remaining notes are on the crystal's structure and ground state.", "Its volume ends 5% smaller than in the measured structure from which it began. The calculation leaves out thermal and zero-point expansion."]}, "run_times": {"this_property": ["Our DFT code, r²SCAN+rVV10 single point with density of states (70 atoms, 48 k-points, 320-point k-mesh for the density of states): 7.8 min on 16 vCPUs (Intel Xeon)."]}}